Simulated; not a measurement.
{"formula": "YRh4ZnIn2", "space_group": "P4/mmm", "property": "plasma frequency and Fermi velocity", "method": {"name": "r²SCAN", "program": "The DFT code and BoltzTraP2 26.3.1", "known_error": "In our tests on 28 metals, its plasma frequencies missed the measured ones by 13% in the median and were mostly too high, most of all in the magnets Fe and FeSn, at 1.7 and 2.6 times the measured."}, "notes": ["BoltzTraP2 interpolated the bands from 366 irreducible k-points. The sums over the Fermi surface are at 300 K, without spin–orbit coupling. The plasma frequency is Drude's, unscreened. All electrons are taken to have one mean free path λ, which isn't calculated. Correlations that make electrons heavier are left out."], "values": {"plasma_frequency_eV": 3.51, "rms_fermi_velocity_1e5_m_per_s": 6.88, "resistivity_times_mean_free_path_1e-16_ohm_m2": 28.7, "lowest_plasma_frequency_eV": 3.46, "highest_plasma_frequency_eV": 3.54, "resistivity_times_mean_free_path_along_best_axis_1e-16_ohm_m2": 28.7, "resistivity_times_mean_free_path_along_worst_axis_1e-16_ohm_m2": 28.8}, "structure": {"cell": {"a": 4.506, "c": 6.458}, "sites": [["Y", "1a", 0, 0, 0], ["Rh", "4i", 0, 0.5, 0.2682], ["Zn", "1d", 0.5, 0.5, 0.5], ["In", "1b", 0, 0, 0.5], ["In", "1c", 0.5, 0.5, 0]], "relaxed_in": "r²SCAN", "starting_structure": "a calculated one from the Open Quantum Materials Database"}, "ground_state": {"method": "r²SCAN", "program": "dft", "energy_above_hull_meV_per_atom": 0, "magnetic_order": "none"}, "notes_on_the_results": {"notes": ["The plasma frequency is 3.54 eV in the ab plane and 3.46 along c, with a root mean square of 3.51. On their own k-mesh, these sums have 0.16 states per eV and atom at the Fermi level.", "The resistivity times λ is 28.7 × 10⁻¹⁶ Ω m² in the ab plane and 28.8 along c, with a harmonic mean of 28.7."]}, "run_times": {"this_property": ["r²SCAN single point with band energies, 2 runs (8 atoms, 360 k-points): 13 s (bands at 63 k-points) and 23 s (bands at 160 k-points) on 4 vCPUs (AMD EPYC).", "r²SCAN single point with band energies, 3 runs (8 atoms, 360 k-points): from 8 s to 10 s (both of those: bands at 320 k-points) on 16 vCPUs (AMD EPYC), summing to 28 s.", "BoltzTraP2, band interpolation and Boltzmann transport, 3 runs (8 atoms, 7 bands): from 11 s (160 irreducible k-points) to 13 s (366 irreducible k-points) on 4 vCPUs (AMD EPYC), summing to 36 s.", "Together these used 12 vCPU-minutes."]}}